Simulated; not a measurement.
{"formula": "Ba5Nb3O3F20", "space_group": "P6_3/m", "property": "band gap", "method": {"name": "HSE06, without phonons or spin–orbit coupling", "program": "dft", "known_error": "We have no test on such magnets, and in our tests on 44 magnetic insulators of 3d metals HSE06 missed the measured gap by 0.7 eV on average."}, "notes": ["The least direct gap is taken within one spin.", "The remaining notes are on the crystal's structure and ground state.", "r²SCAN can choose the wrong magnetic order, or give one to a crystal that really has none."], "caution": "The crystal's structure or ground state is in some doubt; see the notes after the results.", "structure": {"cell": {"a": 11.837, "c": 7.898}, "sites": [["Ba", "2b", 0, 0, 0], ["Ba", "2c", "1/3", "2/3", 0.25], ["Ba", "6h", 0.4475, 0.0912, 0.25], ["Nb", "6h", 0.0462, 0.7177, 0.25], ["O", "6h", 0.418, 0.3064, 0.25], ["F", "4f", "1/3", "2/3", 0.6261], ["F", "6h", -0.0177, 0.8476, 0.25], ["F", "6h", 0.1581, 0.4067, 0.25], ["F", "12i", 0.0583, 0.7809, 0.0129], ["F", "12i", 0.1034, 0.6104, 0.0976]], "relaxed_in": "r²SCAN", "starting_structure": "a calculated one from the Materials Project"}, "values": {"band_gap_eV": 2.96, "gap_type": "indirect, but nearly direct", "valence_top_at": "Γ", "conduction_bottom_at": "A", "least_direct_gap_eV": 2.99, "least_direct_gap_at": "H", "sizes_of_the_largest_moments_within_atomic_spheres_μB": {"F": 0.48}}, "ground_state": {"method": "r²SCAN", "program": "dft", "energy_above_hull_meV_per_atom": 52, "band_gap_eV": 1.36, "magnetic_order": "ferromagnetic", "kind_of_order_is_decided_in_this_method": false}, "notes_on_the_results": {"notes": ["Both edges belong to the minority spin.", "The remaining notes are on the crystal's structure and ground state.", "The magnetic order is undecided, since the lowest states are too close to rank with confidence.", "The gap depends on the order: in r²SCAN and on the same k-points, another state, with opposed spins and no net moment, has a gap that is 0.11 eV wider."]}, "run_times": {"this_property": ["HSE06 single point with band energies (62 atoms, 12 k-points, bands at 2 k-points, spin-polarised): 97 s on 32 vCPUs (AMD EPYC)."]}}